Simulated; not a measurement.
{"formula": "C22H18CuEr2N2O18", "space_group": "P-1", "property": "band gap", "method": {"name": "HSE06, without phonons or spin–orbit coupling", "program": "our DFT code", "known_error": "In our tests on nine magnetic oxides of copper, HSE06's gap was always wider than the measured one, by 1.4 eV on average."}, "notes": ["The least direct gap is taken within one spin.", "Real 4f levels can lie within the gap, and absorb light below it.", "Excitations within a partly filled d shell can absorb light far below this gap.", "Coordinates of k are in the reciprocal axes of the conventional cell.", "The remaining notes are on the crystal's structure and ground state.", "Er is calculated as trivalent, with its 4f electrons held in the core, so their moment and levels are left out. Its PAW file is pslibrary's, regenerated with an added f projector that was set by agreement with VASP.", "r²SCAN binds monovalent Cu in oxides too weakly against divalent Cu and the metal, by about 0.1 eV for each Cu atom in our test against measurement. So it makes Cu₂O unstable against CuO and Cu, though the real one is stable.", "r²SCAN+rVV10 can choose the wrong magnetic order, or give one to a crystal that really has none."], "caution": "The crystal's structure or ground state is in some doubt; see the notes after the results.", "structure": {"cell": {"a": 6.474, "b": 8.035, "c": 12.652, "alpha": 101.35, "beta": 88.28, "gamma": 103.94}, "sites": [["N", "2i", 0.2045, 0.8924, 0.0528], ["H", "2i", -0.0016, 0.9393, 0.3867], ["H", "2i", 0.0637, 0.6379, 0.9859], ["H", "2i", 0.0826, 0.2117, 0.3072], ["H", "2i", 0.1313, 0.8425, 0.2788], ["H", "2i", 0.1295, 0.3047, 0.4306], ["H", "2i", 0.2137, 0.8622, 0.5211], ["H", "2i", 0.3839, 0.9657, 0.4301], ["H", "2i", 0.339, 0.5206, 0.0659], ["H", "2i", 0.3583, 0.2669, 0.829], ["Er", "2i", 0.454, 0.5858, 0.6489], ["Cu", "1a", 0, 0, 0], ["C", "2i", 0.0769, 0.8322, 0.3601], ["C", "2i", 0.09, 0.3357, 0.6467], ["C", "2i", 0.1955, 0.7219, 0.036], ["C", "2i", 0.2598, 0.8485, 0.4368], ["C", "2i", 0.2921, 0.9215, 0.7733], ["C", "2i", 0.3488, 0.1947, 0.1169], ["C", "2i", 0.3497, 0.6597, 0.0788], ["C", "2i", 0.3574, 0.6941, 0.4089], ["C", "2i", 0.3619, 0.0095, 0.1132], ["C", "2i", 0.4761, 0.0428, 0.8416], ["C", "2i", 0.4831, 0.2215, 0.8615], ["O", "2i", 0.1089, 0.9294, 0.8019], ["O", "2i", 0.1212, 0.4142, 0.5673], ["O", "2i", 0.2069, 0.3958, 0.7303], ["O", "2i", 0.2067, 0.2157, 0.0576], ["O", "2i", 0.1944, 0.2578, 0.3635], ["O", "2i", 0.3356, 0.827, 0.6865], ["O", "2i", 0.3406, 0.6051, 0.3156], ["O", "2i", 0.4645, 0.6544, 0.4806], ["O", "2i", 0.4776, 0.3187, 0.1734]], "relaxed_in": "r²SCAN+rVV10", "starting_structure": "a measured one from the Crystallography Open Database"}, "values": {"band_gap_eV": 4.12, "gap_type": "indirect, but nearly direct", "valence_top_at": "zone-boundary point k = (0.5, 0, 0)", "conduction_bottom_at": "zone-boundary point k = (0.5, −0.5, 0.5)", "least_direct_gap_eV": 4.14, "least_direct_gap_at": "zone-boundary point k = (0.5, 0, −0.5)", "sizes_of_the_largest_moments_within_atomic_spheres_μB": {"Cu": 0.74}}, "ground_state": {"method": "r²SCAN+rVV10", "program": "our DFT code", "energy_above_hull_meV_per_atom": 156, "band_gap_eV": 1.94, "magnetic_order_without_4f_moments": "ferromagnetic", "kind_of_order_is_decided_in_this_method": false}, "notes_on_the_results": {"notes": ["Both edges belong to the majority spin.", "The remaining notes are on the crystal's structure and ground state.", "The crystal's relaxation moved far from the starting structure.", "The magnetic order is undecided, since the lowest states are too close to rank with confidence."]}, "run_times": {"this_property": ["Our DFT code, HSE06 single point with band energies (63 atoms, 18 k-points, bands at 7 k-points, spin-polarised): 25 min on 32 vCPUs (AMD EPYC)."]}}